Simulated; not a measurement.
{"formula": "Cu2HgSiTe2S2", "space_group": "C2", "property": "point defect", "of": {"defect": "S vacancy"}, "method": {"name": "r²SCAN supercell at one k-point, searched from several starting structures in PBEsol, corrected for its size, and set against HSE06's band edges", "program": "VASP 6.6.1, with our DFT code for the band edges and the permittivity, and pydefect 0.10.1 for the correction", "known_error": "Seven anion vacancies' levels were 0.6 eV from measured ones on average; formation energies were 0.5 eV off for Schottky and Frenkel pairs, nearly all in halides, and a like calculation of neutral oxygen vacancies was 0.8 eV off."}, "notes": ["Only the nearest neighbours are listed, so longer bonds may be left out.", "The remaining notes are on the crystal's structure and ground state.", "r²SCAN puts Cu's and Ag's filled d levels too high, so such a compound's gap is typically 0.6 to 1.1 eV too narrow, and can close."], "caution": "Some of these results are doubtful; see the notes after them.", "values": {"host_band_gap_eV": 1.01, "stable_charges": [0], "further_charges_may_be_stable": true, "transition_levels": [], "formation_energy_with_fermi_level_at_valence_band_top_eV": {"+2": 1.2, "0": 0.95}, "formation_energy_with_fermi_level_in_mid_gap_eV": 0.95, "growth_for_these_energies": {"favours_the_defect": "most", "chemical_potentials_from_elements_at_0_K_eV": {"S": -1.0}, "in_equilibrium_with": ["the phases into which the crystal would decompose, in its place", "solid Cu₄Si from our own calculations", "solid SiS₂ from the Materials Project", "solid Cu₅Si₂S₇ (structure by analogy)"]}}, "structure": {"cell": {"a": 12.314, "b": 5.816, "c": 5.8, "beta": 116.01}, "sites": [["Cu", "4c", 0.2499, 0, 0.3033], ["Hg", "2a", 0, 0.5007, 0], ["Si", "2b", 0, 0.0482, 0.5], ["Te", "4c", 0.1412, 0.7927, 0.861], ["S", "4c", 0.1261, 0.2376, 0.4032]], "relaxed_in": "r²SCAN", "starting_structure": "a calculated one from the Open Quantum Materials Database"}, "ground_state": {"method": "r²SCAN", "program": "our DFT code", "energy_above_hull_meV_per_atom": 76, "magnetic_order": "none"}, "notes_on_the_results": {"notes": ["Charges from +2 to 0 were calculated, in a supercell of 48 atoms whose images lie 10.8 Å apart. There, at one mean-value k-point, away from Γ, VASP relaxed seven defect structures with PBEsol, and then, with r²SCAN, the best at each charge that the defect held. A relaxation stops, often at its first step in the second functional, once it is predicted to gain under 4 meV more in the first or 8 meV in the second, and that gain is counted. One that runs out of steps may have up to 50 meV left. The size correction (after Kumagai and Oba) uses a static permittivity of 12.1 to 15.4 by axis, from our DFT code's perturbation theory with r²SCAN. That functional gives this crystal a direct gap of only 0.39 eV, so the permittivity is a rough one, from a coarse k-mesh that avoids the points of high symmetry.", "Aligned by the mean electrostatic potential, HSE06's valence-band top lies 0.51 eV below r²SCAN's, and its conduction-band bottom 0.12 eV above r²SCAN's, whose gap is 0.39 eV with the supercell's settings. These values leave out spin–orbit coupling, which narrows the ground state's gap by 0.04 eV. Unless it is said below, a deep level stays put while those edges move, so its depth changes by that edge's shift.", "The defect is neutral at every Fermi level, with no level in the gap. No positive state was found to be stable in the gap (though the crossing (+2/0) lies only 0.12 eV inside the valence band).", "At a charge of 0, one Hg atom nearby moves 1.2 Å towards the site, and then has 1 Si at 2.62 Å, 1 Te at 3.03 Å and 1 S at 3.14 Å.", "At a charge of +2 it or the atoms near it can rearrange, but the best such structure that was found misses being stable by 0.25 eV where it comes nearest: its nearest Si (at first 2.17 Å away) moves about 0.45 Å outwards, and its 2 nearest Cu (at first 2.30 Å away) move about 0.85 Å outwards.", "These energies put the crystal 76 meV per atom above its competing phases of other formulas, so it is taken as level with them, which narrows the chemical potentials' range or fixes them.", "No run was made at a negative charge, since the search stops where PBEsol shows no level of the defect's own for more electrons, so such a state isn't ruled out. Not every starting structure settled in the search for a distortion that traps an electron at a charge of +2, so a lower state at a charge of +1 may have been missed.", "No growth is in equilibrium with so unstable a crystal. Its own atoms' chemical potentials are on average 0.08 eV higher than those that are used, and one element's may be many times that, which would shift the formation energies, but not the levels."]}, "run_times": {"this_property": ["Our DFT code, r²SCAN single point (8 atoms, 48 k-points): 9 s on 4 vCPUs (AMD EPYC).", "Our DFT code, HSE06 single point with band energies (8 atoms, 75 k-points, bands at 2 k-points): 3.2 min on 16 vCPUs (Intel Xeon).", "Our DFT code, r²SCAN single point with band energies (8 atoms, 5×5×5 k-mesh, bands at 4 k-points): 17 s on 4 vCPUs (AMD EPYC).", "Our DFT code, r²SCAN DFPT permittivity and Born charges with their ground state (8 atoms, 50 k-points): 2.5 min on 16 vCPUs (AMD EPYC).", "Our DFT code, r²SCAN DFPT Γ-point phonons with their ground state (8 atoms, 50 k-points): 13 min on 16 vCPUs (Intel Xeon).", "pydefect, finite-size charge corrections, 5 runs: 2 to 3 s each on 4 vCPUs (AMD EPYC), summing to 12 s.", "Its runs, timed or not, include those on the perfect crystal, and any on an element, but not those behind its hull of competing phases."]}}